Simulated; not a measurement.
{"formula": "OsP2", "space_group": "Pnnm", "property": "the paramagnet's gap, local moments and mass enhancement, from its d electrons' repulsion", "method": {"name": "DFT+DMFT, starting from the crystal as relaxed in r²SCAN", "program": "w2dynamics 1.1.5; Quantum ESPRESSO 7.5; TRIQS 4.0.2", "settings": {"double_counting": "fixed", "bands": "pbesol", "kelvin": 600, "anion_u": true}, "run_in": "PBEsol+DMFT at 600 K with a fixed double counting", "by_quantity": ["band gap: PBEsol+DMFT at 600 K with a fixed double counting, paramagnetic"], "in_general": "Dynamical mean-field theory solves open d shells' density–density repulsion by quantum Monte Carlo, without magnetic order, spin–orbit coupling or correlations between atoms. It starts from DFT, with a fixed U lowering anions' p levels. U is from linear response (±0.5 eV), and J 70% of the atom's. Gaps are mostly within 1 eV of measurement (Fe₂O₃'s is nearly doubled), γ within about threefold. Some Mott insulators stay metallic. This calculation starts from PBEsol's bands. In our tests its gaps on r²SCAN's and PBEsol's bands differed by up to about 0.8 eV, either way. On r²SCAN's its γ was lower in 9 of 10 metals, typically by 15%, and so further below measurement in 8. On r²SCAN's bands over a third of the high-spin oxides of Mn, Fe and Co didn't settle, and so got no values. On PBEsol's, the fluoride MnF₂'s gap is 2 to 4 eV too narrow. Quantum ESPRESSO gives the bands and U. TRIQS gives the orbitals and lattice sums, and w2dynamics the Monte Carlo, which TRIQS repeats. Our own scripts run the loop, fit the self-energy, and derive gaps, masses and γ.", "caveats": ["A broad band may give none, though it holds many states. The gap is found from a self-energy that is continued from imaginary frequencies, so gaps that differ by under about 0.4 eV may differ only by noise.", "Hund's coupling, the double counting and the use of a U on anions were chosen here to suit measured gaps, masses and heat capacities, perhaps including this crystal's."]}, "structure": {"cell": {"a": 5.101, "b": 5.909, "c": 2.943}, "sites": [["Os", "2a", 0, 0, 0], ["P", "4g", 0.1633, 0.3729, 0]], "relaxed_in": "r²SCAN", "starting_structure": "a measured one from the Crystallography Open Database"}, "values": {"paramagnet's_state_by_DMFT_(insulator_semimetal_bad_metal_damped_metal_or_Fermi_liquid)": "insulator", "paramagnet's_gap_by_DMFT_in_eV": 0.9, "magnetic_ions'_share_of_the_states_at_the_poorer_edge_of_the_gap_by_DMFT_taken_as_0_if_there_is_no_gap_or_a_wide_band_sets_it_in_%": 0, "mass_enhancement_by_DMFT": null, "electronic_heat_capacity_coefficient_γ_by_DMFT_per_formula_unit_in_mJ/(mol_K²)": null, "paramagnet's_largest_lasting_local_moment_along_one_axis_by_DMFT_in_μB": 0.0, "largest_instantaneous_local_moment_along_one_axis_by_DMFT_in_μB": 1.43}, "notes_on_the_results": {"notes": ["DFT+DMFT of the paramagnet at 600 K, by w2dynamics and TRIQS on Quantum ESPRESSO's PBEsol bands without spin. The p levels are lowered by a fixed U, from linear response in other compounds: 2 eV on P. The d shells have U from linear response and J at 70% of the free atom's: 4.1 and 0.57 eV for Os. Spin–orbit coupling is left out, though in Os it can decide the state. The double counting is fixed at the bands' own d counts, which holds the shells near those, in place of the density's feedback.", "The paramagnet is an insulator, with a gap of 0.9 eV, where the bands have a gap of 0.8 eV. In their nearest 0.5 eV, the main bodies of states are 66% Os d on the filled side and 46% Os d on the empty one. They begin 0.2 eV further apart than the gap's edges, so the few states that set it may be of another kind.", "Os's d shell holds 7.34 electrons with its share of the bonds (7.29 in the bands), and that number fluctuates by ±1.03. Electrons in each orbital (x lies along a, and z at right angles to a and b): eg 1.27; eg (dxz) 1.37; t₂g 1.74; t₂g (dyz) 1.75; t₂g (dz²) 1.22.", "Os's moment is 1.43 μB at any instant, as a root mean square along one axis, and 0.04 μB of that lasts rather than being screened. Its d states peak at about −1.8, +1.4 and +3.2 eV from the middle of the gap. Its orbitals mix with each other more than the method allows for. Peaks that lie over 1 eV away are rough, and may merge. A broad band may give none, though it holds many states. The gap is found from a self-energy that is continued from imaginary frequencies, so gaps that differ by under about 0.4 eV may differ only by noise."], "on_the_method": {"caveats": ["In their nearest 0.5 eV, the main bodies of states are 66% Os d on the filled side and 46% Os d on the empty one. They begin 0.2 eV further apart than the gap's edges, so the few states that set it may be of another kind."]}}, "run_times": {"this_calculation": ["Quantum ESPRESSO, DFPT@PBEsol linear-response Hubbard U with its ground state (6 atoms, 1 perturbed atom, coarse k- and q-meshes): 3.8 min on 16 vCPUs (Intel Xeon)."]}}